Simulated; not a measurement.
{"formula": "BaPuV2O8", "space_group": "C2/m", "property": "magnetic ground state among collinear orders", "method": {"name": "r²SCAN", "program": "dft", "known_error": "On compounds of Ce, Yb and the actinides in our tests, it told rightly whether a magnet has a net moment or is an antiferromagnet in 29 of 41, and gave moments to 30 of 43 that have no magnetic order."}, "notes": ["The moments are spins alone, and a site's is that within a sphere whose radius is about 0.4 of its atom's shortest bond.", "The values with spin–orbit coupling rest on a further run, with no atom moved and the spins started along c. All the others leave it out. A small change in an actinide's spin doesn't show that the coupling matters little.", "A partly filled 5f shell has several states in r²SCAN, and a calculation can end in one that is up to 0.1 eV per atom above the lowest, with another gap and another ranking of the magnetic orders.", "The moments on plutonium are the spins alone, without the orbital moment, which opposes the spin and is usually as large or larger. The real moments on plutonium, and their order, may be quite different, or they may vanish.", "r²SCAN puts the filled 5f levels of plutonium too high and the empty ones too low, so the real gap may be much wider than r²SCAN's, as it was by 1.5 to 2 eV in our tests of three dioxides."], "caution": "Some of these results are doubtful; see the notes after them.", "values": {"magnetic_order": "ferromagnetic", "kind_of_order_is_decided_in_this_method": false, "net_moment_μB_per_formula_unit": 4.0, "magnetisation_T": 0.23, "site_moments_μB": {"Pu": 3.49}, "with_spin_orbit": {"sizes_of_spin_moments_μB": {"Pu": 3.33}, "net_spin_moment_μB_per_formula_unit": 3.84}, "without_it_on_the_same_k_points": {"sizes_of_spin_moments_μB": {"Pu": 3.49}, "net_spin_moment_μB_per_formula_unit": 4.0}, "list_of_orders": [{"order": "spins opposed in half of the Pu–Pu pairs at 5.26 Å and none at 8.09 Å", "energy_meV_per_magnetic_atom": -0.8}, {"order": "spins opposed in half of the Pu–Pu pairs at 5.26 Å and all at 8.09 Å", "energy_meV_per_magnetic_atom": -0.8}, {"order": "parallel spins", "energy_meV_per_magnetic_atom": 0}, {"order": "spins opposed in all of the Pu–Pu pairs at 5.26 Å and none at 8.09 Å", "energy_meV_per_magnetic_atom": 0.1}]}, "structure": {"cell": {"a": 8.783, "b": 5.776, "c": 8.092, "beta": 92.5}, "sites": [["Ba", "2a", 0, 0, 0], ["Pu", "2c", 0, 0, 0.5], ["V", "4i", 0.3776, 0, 0.7299], ["O", "4i", 0.2435, 0, 0.5707], ["O", "4i", 0.3046, 0, 0.915], ["O", "8j", -0.0149, 0.249, 0.711]], "relaxed_in": "r²SCAN", "starting_structure": "a calculated one from the Open Quantum Materials Database"}, "ground_state": {"method": "r²SCAN", "program": "dft", "energy_above_hull_meV_per_atom": 26}, "notes_on_the_results": {"notes": ["By their coarse meshes of k-points, the list's energies can be several meV off.", "The magnetic order is undecided, since the lowest states are too close to rank with confidence. One of them has opposed spins and no net moment, and the values are for another.", "No state is clearly lower than this one, of those found from six collinear starts. The list's distances and energies, per Pu, are from rougher runs with fewer k-points, on the structure relaxed from parallel spins. With the full k-points, and relaxed only where that promised a gain, the best other state lies 0.1 meV per Pu lower. That is so slight that parallel spins are shown by convention. In the rougher runs, an opposed order at +0.8 meV per Pu has a gap in r²SCAN that is 0.10 eV wider than parallel spins'. The list leaves out further states, from +0.3 up."]}}